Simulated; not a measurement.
{"formula": "CaMnO3", "space_group": "Cmcm", "property": "magnetic ordering temperature, exchange couplings and magnons", "method": {"name": "r²SCAN linear response, with a classical Monte Carlo", "program": "The DFT code and UppASD 6.0.2"}, "notes": ["These values belong to the calculated collinear order, which may well not be the real one, and another order would have others.", "The spins are turned slightly, with all the electrons free to relax, and the energy is mapped on E = −Σ J e·e over pairs of unit vectors, so a positive J favours parallel spins.", "The response leaves out the U with which the crystal was relaxed.", "The model leaves out anisotropy, which can hold a collinear order against a small gain.", "The Curie–Weiss temperature is much rougher than an ordering temperature, and can have the wrong sign where couplings compete.", "A coupling's neighbours are the number of such pairs that an atom of its first site has, on average.", "With the same couplings, quantum spins S would have mean-field and Curie–Weiss temperatures (S + 1)/S times as large as these classical ones.", "The remaining notes are on the crystal's structure and ground state.", "In our tests on oxides, the gap in r²SCAN with a U missed measured ones by 0.5 eV on average, and was about as often too wide as too narrow.", "r²SCAN+U can choose the wrong magnetic order, or give one to a crystal that really has none."], "caution": "Some of these results are doubtful; see the notes after them.", "structure": {"cell": {"a": 7.403, "b": 7.466, "c": 7.461}, "sites": [["Ca", "4c", 0, 0.0133, 0.25], ["Ca", "4c", 0, 0.5148, 0.25], ["Mn", "8d", 0.25, 0.25, 0], ["O", "8e", 0.2088, 0, 0], ["O", "8f", 0, 0.2891, 0.0409], ["O", "8g", 0.208, 0.7483, 0.25]], "relaxed_in": "r²SCAN+U (U = 1.7 eV on Mn)", "starting_structure": "a calculated one from the Open Quantum Materials Database"}, "values": {"neel_temperature_K": null, "mean_field_temperature_K": null, "curie_weiss_temperature_K": -209, "model_keeps_the_order": false, "magnon_bandwidth_meV": null, "mean_spins_with_what_they_induce_μB": {"Mn": 2.93}, "chief_couplings": [{"pair": "Mn–Mn", "distance_Å": 3.7, "neighbours": 2, "spins": "parallel", "J_meV": -5.7}, {"pair": "Mn–Mn", "distance_Å": 3.73, "neighbours": 4, "spins": "opposed", "J_meV": -8.6}, {"pair": "Mn–Mn", "distance_Å": 5.26, "neighbours": 8, "spins": "opposed", "J_meV": -1.2}, {"pair": "Mn–Mn", "distance_Å": 5.28, "neighbours": 4, "spins": "parallel", "J_meV": -1.0}, {"pair": "Mn–Mn", "distance_Å": 7.4, "neighbours": 2, "spins": "parallel", "J_meV": 1.0}, {"pair": "Mn–Mn", "distance_Å": 7.46, "neighbours": 4, "spins": "parallel", "J_meV": 0.8}]}, "ground_state": {"method": "r²SCAN+U", "program": "dft", "energy_above_hull_meV_per_atom": 21, "magnetic_order": "antiferromagnetic"}, "notes_on_the_results": {"notes": ["In this calculation it is an insulator.", "All of one atom's couplings add up to: Mn +32.9 meV. In such a sum each counts as positive where it favours this order. The model fades them out between 7 and 14 Å, and each sum is of the faded ones, though the chief couplings are given whole. In the model, parallel spins lie 43 meV per spin above this order, with the structure held.", "Cooled in UppASD, the model ends in another collinear order, 1.7 meV per spin below this order. That gain is 9.3% of the cooled state's energy. In that state the Mn–Mn pairs at 3.70 Å that are parallel in this order have a mean cosine of −1.00, and the Mn–Mn pairs at 5.26 Å that are opposed in this order have a mean cosine of +1.00.", "In a classical Monte Carlo (UppASD) the cooled state orders at 89 K, against 140 K in mean field. Since that state isn't the collinear order that was calculated, neither of its temperatures is given as a value. Couplings from small turns may not hold so far from the calculated order, so they suggest only that turning some spins would lower it.", "The response is on a k-mesh of 54 points, with a smearing of 0.05 eV.", "For Cr, Mn, Fe and Ni, r²SCAN's couplings are usually too strong (judging by Alaei et al., arXiv:2504.15764). Classical spins order too low, which partly hides that in the temperature.", "The remaining notes are on the crystal's structure and ground state.", "Another structure of this formula, one from the Materials Project in space group Pnma, lies 9 meV per atom below the crystal."]}, "run_times": {"this_property": ["r²SCAN single point (40 atoms, 36 k-points, spin-polarised, light settings): 20 s on 16 vCPUs (Intel Xeon).", "r²SCAN single point with exchange couplings (40 atoms, 54 k-points, spin-polarised): 3.5 min on 16 vCPUs (Intel Xeon).", "UppASD, classical Heisenberg Monte Carlo temperature scan with the model's ground state (8 spins and 1,000 couplings per cell, supercells of some thousands of spins): 2.4 min on 2 vCPUs (AMD EPYC).", "Together these used 67 vCPU-minutes."]}}